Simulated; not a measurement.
{"property": "core-level binding energies and their shifts (XPS)", "surface": "bare NiSi(010), in the setting Pnma, whose b is the shortest axis", "species": "Pt(MeCp)Me3 (trimethyl(methylcyclopentadienyl)platinum), after a reaction on the surface. It is split into C2H6Pt (bonded to the surface's Ni and Si), C6H7 (bonded to the surface's Ni and Si) and CH3 (bonded to the surface's Si). Within the adsorbate 6 Pt–C bonds opened.", "structure_from": "r²SCAN+rVV10 in our DFT code relaxed it, after a search with a learned potential. That search was for the whole adsorbate and met this product on the way, so other products may lie lower, and the barrier to it wasn't calculated. In that functional it lies at -5.06 eV from the clean slab and the free adsorbate.", "series": ["Core levels of the products of the adsorption of Pt(MeCp)Me3 on bare silicides and aluminides, changing the compound"], "slab": "The slab was cut from the bulk crystal, with 5 atomic layers. The lowest 2 are held at the bulk's places. Here its cell has 40 Ni, 40 Si, Pt, 9 C and 16 H in all, on 1.13 nm², which makes 0.89 of the added species per nm². This five-layer slab takes a (1×2) distortion of up to 0.5 Å, which is calculated and not a measured one, and an adsorbate can change it. The clean face is metastable, as a rearranged form of a slab of 80 atoms lies about 0.1 eV lower in r²SCAN+rVV10.", "definition": "A binding energy is the energy that takes one electron out of that atom's core shell, with the other electrons relaxed and the nuclei held, as in the main line of an X-ray photoelectron spectrum (XPS). It counts from the Fermi level. For a shift from a gas, the clean face's work function is added. A shift is this line less the other, so that a positive one is a higher binding energy. Its initial-state part is the change in the depth of the shell's Kohn–Sham level without a hole, and its final-state part is the rest, which is negative where the hole is better screened. Satellites, multiplets and vibrations are left out.", "method": "Plane-wave PAW DFT in VASP 6.6.1, in r²SCAN, RPBE and PBEsol, all on that one structure, with a cutoff of 450 eV, real-space projectors, Gaussian smearing of 0.15 eV, a shifted 3×3 mesh, and the Coulomb kernel cut off across the vacuum. The PAW files are Ni, Si_GW, Pt, C and H. Each energy is the difference of two self-consistent total energies, with and without the hole (ΔSCF). The hole is spherical and has no spin, and the rest of the core is frozen. The runs have no spin. The electron goes to the Fermi level. Our own classical correction, for a charge and its mirror image with the calculated dipole, takes out the repulsion of the hole's periodic images. Charges are Bader's, from critic2, and count the hole's own. They're only a rough guide to a shift, since a hole makes its atom's basin swell, and the border between two atoms of one element moves easily. So a species' gain of Bader electrons overstates what the hole draws from the slab, most of all where its atom is bonded to the surface. A bond here is a distance within about 0.4 Å of the sum of two covalent radii.", "scale": "The calculation gives only differences, so each functional is made to match one measured line of each element, which no shift depends on: Pt 4f7/2 at 71.07 eV from the Fermi level in platinum (as given by NIST Technical Note 1289); C 1s at 290.84 eV in CH4 gas (as given by Wang and Chong, 2025); Ni 2p3/2 at 852.8 eV from the Fermi level in NiAl (as given by Hsu et al., 1988); Si 2p3/2 at 107.1 eV in SiH4 gas (our estimate from the 107.3 eV that Ozaki et al., 2016 give for Si 2p, which we take for the doublet's centre).", "known_errors": "Our lab check was on faces of metals, clean and with atoms or small molecules. r²SCAN missed 19 measured shifts of the substrate's own top atoms by 0.07 eV on average, or 20% of their mean size (RPBE by 0.06 eV and PBEsol by 0.06 eV), and by 0.1 at most, and had the right sign in 15 of the 15 of 0.2 eV or more. It missed 34 binding energies by 0.20 eV on average, or 0.05% (RPBE by 0.26 eV and PBEsol by 0.27 eV), and by 0.7 at most. In a change of those from one species or surface to another it missed by 0.29 eV, or 23% of the changes' mean size. That met our own marks. It had no case like this one, with such a species on this sort of substrate, so these values' errors may be larger. A transition metal's own line in a compound is less sure: r²SCAN missed 6 measured shifts of Ti, Cr, Fe and Co between gases by 0.45 eV on average, or 18% (HSE06 by 0.30 eV). The scale of Pt and Ni is set in a metallic crystal, and carries over to other materials less well. On such scales r²SCAN's binding energies of gases were off from measurements by -0.1 to +0.1 eV for Sn, -1.2 to -0.3 eV for Ti, -1.1 to -0.3 eV for Cr, +0.3 to +0.4 eV for Fe and +0.2 to +0.9 eV for Co (at most 0.3%), and no other element was tested. A distance between such a line and another element's has that error too, and shifts between like compounds should be surer. On the molecules by which we chose the PAW files, r²SCAN's shifts differed on average from those of all-electron PySCF, whose whole core relaxes, by 0.03 eV for Pt (2%; 3 molecules; 0.05 eV in the final-state part alone), 0.05 eV for C (1%; 10 molecules; 0.03 eV in the final-state part alone), 0.08 eV for Ni (8%; 3 molecules; 0.23 eV in the final-state part alone) and 0.18 eV for Si (7%; 6 molecules; 0.11 eV in the final-state part alone). In tests on Al, Cu or Ru, a line moved by 0.02 eV on average and 0.07 at most with the holes twice as far apart, at the same coverage (6 holes, in PBEsol); by 0.01 eV on average and 0.02 at most with a finer k-mesh (6 holes, in PBEsol); by 0.04 eV on average and 0.14 at most with a cutoff of 600 eV and exact projectors (6 holes, in r²SCAN). At the top of a tall species the holes' distance moved one by 0.11 eV. No thicker slab of a metal was tested. No shift of a surface species from a free molecule was checked against measurements, and such a one also has the error of the face's vacuum level. The lines are for this coverage, and include the field of the species in the other cells. In three PBEsol tests outside metals, a quarter of the coverage moved a line by 0.14 to 0.37 eV, or 14 to 27% of the species' change to the vacuum level. A line also depends on its structure: bonds 0.02 Å shorter moved one molecule's Hf 4f by 0.22 eV.", "not_calculated": "The lines of 2 further sorts of atom in or beside the species.", "substrate": {"about": "Its own lines are of a hole in a supercell of 96 atoms of the bulk crystal, at the slab's calculated lattice. The scales' crystals have lattices of their own, so even a pure metal's line can differ a little from the one that sets its scale.", "binding_energy_eV": {"Ni 2p3/2": {"r²SCAN": 853.74, "RPBE": 853.68, "PBEsol": 853.66}, "Si 2p3/2": {"r²SCAN": 99.57, "RPBE": 99.68, "PBEsol": 99.77}}, "clean_face's_work_function_eV": {"r²SCAN": 4.72, "RPBE": 4.54, "PBEsol": 4.73}, "work_function_with_the_species_in_r²SCAN_eV": 3.97}, "lines": [{"line": "Pt 4f7/2", "atom": "Pt1", "which_is": "Pt in C2H6Pt, bonded to 2 C, and to 2 Si and 2 Ni of the surface", "atoms_like_it_with_itself": 1, "bond_lengths_ang": {"C": [2.1, 2.19], "surface Si": [2.3, 2.37], "surface Ni": [2.58, 2.77]}, "height_over_the_clean_face's_outermost_heavy_atom_ang": 1.3, "binding_energy_eV": {"r²SCAN": 72.22, "RPBE": 72.05, "PBEsol": 71.97}, "shifts": [{"from": "free Pt(MeCp)Me3's Pt bonded to 8 C", "eV": {"r²SCAN": -2.06, "RPBE": -2.14, "PBEsol": -2.0}, "initial-state_part_in_r²SCAN_eV": 0.55, "final-state_part_in_r²SCAN_eV": -2.61}], "in_r²SCAN": {"bader_charge_without_and_with_the_hole_e": [-0.64, -0.52], "species'_gain_of_bader_electrons_with_the_hole": 0.86, "correction_for_the_hole's_images_already_included_eV": 0.0}}, {"line": "C 1s", "atom": "C2", "which_is": "C in C6H7, bonded to H and 2 C, and to Si of the surface", "atoms_like_it_with_itself": 1, "bond_lengths_ang": {"H": [1.09], "C": [1.49, 1.5], "surface Si": [1.92]}, "height_over_the_clean_face's_outermost_heavy_atom_ang": 1.9, "binding_energy_eV": {"r²SCAN": 284.24, "RPBE": 284.25, "PBEsol": 284.34}, "shifts": [{"from": "free Pt(MeCp)Me3's C bonded to H, 2 C and Pt (the mean of 2 such atoms, at 290.23 eV in r²SCAN, which lie from 290.20 to 290.27)", "eV": {"r²SCAN": -1.27, "RPBE": -1.37, "PBEsol": -1.27}, "initial-state_part_in_r²SCAN_eV": 0.65, "final-state_part_in_r²SCAN_eV": -1.92}], "in_r²SCAN": {"bader_charge_without_and_with_the_hole_e": [-0.64, -1.37], "species'_gain_of_bader_electrons_with_the_hole": 0.72, "correction_for_the_hole's_images_already_included_eV": -0.01}}, {"line": "C 1s", "atom": "C3", "which_is": "C in CH3, bonded to 3 H, and to Si of the surface", "atoms_like_it_with_itself": 1, "bond_lengths_ang": {"H": [1.09, 1.09, 1.1], "surface Si": [1.9]}, "height_over_the_clean_face's_outermost_heavy_atom_ang": 2.0, "binding_energy_eV": {"r²SCAN": 283.62, "RPBE": 283.63, "PBEsol": 283.66}, "shifts": [{"from": "free Pt(MeCp)Me3's C bonded to 3 H and Pt", "eV": {"r²SCAN": -0.94, "RPBE": -1.09, "PBEsol": -0.99}, "initial-state_part_in_r²SCAN_eV": 0.81, "final-state_part_in_r²SCAN_eV": -1.75}], "in_r²SCAN": {"bader_charge_without_and_with_the_hole_e": [-0.74, -1.39], "species'_gain_of_bader_electrons_with_the_hole": 0.6, "correction_for_the_hole's_images_already_included_eV": -0.02}}, {"line": "C 1s", "atom": "C4", "which_is": "C in C6H7, bonded to H and 2 C, and to Ni of the surface", "atoms_like_it_with_itself": 3, "bond_lengths_ang": {"H": [1.08], "C": [1.39, 1.46], "surface Ni": [2.23]}, "height_over_the_clean_face's_outermost_heavy_atom_ang": 2.3, "binding_energy_eV": {"r²SCAN": 284.3, "RPBE": 284.3, "PBEsol": 284.39}, "shifts": [{"from": "free Pt(MeCp)Me3's C bonded to H, 2 C and Pt (the mean of 2 such atoms, at 289.99 eV in r²SCAN)", "eV": {"r²SCAN": -0.96, "RPBE": -1.1, "PBEsol": -0.99}, "initial-state_part_in_r²SCAN_eV": 1.23, "final-state_part_in_r²SCAN_eV": -2.19}], "in_r²SCAN": {"bader_charge_without_and_with_the_hole_e": [-0.11, -1.23], "species'_gain_of_bader_electrons_with_the_hole": 0.78, "range_of_the_like_atoms'_initial-state_shifts_from_this_one_eV": [-0.18, 0.24], "correction_for_the_hole's_images_already_included_eV": -0.01}}, {"line": "C 1s", "atom": "C5", "which_is": "C in C6H7, bonded to 3 C, and to Ni of the surface", "atoms_like_it_with_itself": 1, "bond_lengths_ang": {"C": [1.39, 1.46, 1.49], "surface Ni": [2.33]}, "height_over_the_clean_face's_outermost_heavy_atom_ang": 2.4, "binding_energy_eV": {"r²SCAN": 284.55, "RPBE": 284.52, "PBEsol": 284.66}, "shifts": [{"from": "free Pt(MeCp)Me3's C bonded to 3 C and Pt", "eV": {"r²SCAN": -1.26, "RPBE": -1.39, "PBEsol": -1.29}, "initial-state_part_in_r²SCAN_eV": 0.97, "final-state_part_in_r²SCAN_eV": -2.23}], "in_r²SCAN": {"bader_charge_without_and_with_the_hole_e": [-0.07, -1.2], "species'_gain_of_bader_electrons_with_the_hole": 0.81, "correction_for_the_hole's_images_already_included_eV": -0.01}}, {"line": "C 1s", "atom": "C6", "which_is": "C in C2H6Pt, bonded to 3 H and Pt, and to Ni of the surface", "atoms_like_it_with_itself": 1, "bond_lengths_ang": {"H": [1.09, 1.09, 1.12], "Pt": [2.19], "surface Ni": [2.27]}, "height_over_the_clean_face's_outermost_heavy_atom_ang": 2.5, "binding_energy_eV": {"r²SCAN": 283.37, "RPBE": 283.46, "PBEsol": 283.52}, "shifts": [{"from": "free Pt(MeCp)Me3's C bonded to 3 H and Pt", "eV": {"r²SCAN": -1.19, "RPBE": -1.26, "PBEsol": -1.13}, "initial-state_part_in_r²SCAN_eV": 1.12, "final-state_part_in_r²SCAN_eV": -2.31}], "in_r²SCAN": {"bader_charge_without_and_with_the_hole_e": [-0.25, -1.12], "species'_gain_of_bader_electrons_with_the_hole": 0.81, "correction_for_the_hole's_images_already_included_eV": -0.02}}, {"line": "C 1s", "atom": "C7", "which_is": "C in C2H6Pt, bonded to 3 H and Pt", "atoms_like_it_with_itself": 1, "bond_lengths_ang": {"H": [1.09, 1.09, 1.09], "Pt": [2.1]}, "height_over_the_clean_face's_outermost_heavy_atom_ang": 3.1, "binding_energy_eV": {"r²SCAN": 283.42, "RPBE": 283.48, "PBEsol": 283.53}, "shifts": [{"from": "free Pt(MeCp)Me3's C bonded to 3 H and Pt", "eV": {"r²SCAN": -1.14, "RPBE": -1.24, "PBEsol": -1.12}, "initial-state_part_in_r²SCAN_eV": 0.84, "final-state_part_in_r²SCAN_eV": -1.98}], "in_r²SCAN": {"bader_charge_without_and_with_the_hole_e": [-0.15, -1.08], "species'_gain_of_bader_electrons_with_the_hole": 0.82, "correction_for_the_hole's_images_already_included_eV": -0.05}}, {"line": "C 1s", "atom": "C8", "which_is": "C in C6H7, bonded to 3 H and C", "atoms_like_it_with_itself": 1, "bond_lengths_ang": {"H": [1.09, 1.09, 1.1], "C": [1.49]}, "height_over_the_clean_face's_outermost_heavy_atom_ang": 3.0, "binding_energy_eV": {"r²SCAN": 284.95, "RPBE": 284.95, "PBEsol": 284.9}, "shifts": [{"from": "free Pt(MeCp)Me3's C bonded to 3 H and C", "eV": {"r²SCAN": -1.14, "RPBE": -1.25, "PBEsol": -1.17}, "initial-state_part_in_r²SCAN_eV": 0.74, "final-state_part_in_r²SCAN_eV": -1.88}], "in_r²SCAN": {"bader_charge_without_and_with_the_hole_e": [0.02, -1.14], "species'_gain_of_bader_electrons_with_the_hole": 0.61, "correction_for_the_hole's_images_already_included_eV": -0.06}}, {"line": "Ni 2p3/2", "atom": "Ni9", "which_is": "surface Ni bonded to 4 Si, and to 2 C of the species", "atoms_like_it_with_itself": 1, "bond_lengths_ang": {"Si": [2.22, 2.32, 2.32, 2.35], "species C": [2.22, 2.33]}, "height_over_the_clean_face's_outermost_heavy_atom_ang": 0.2, "binding_energy_eV": {"r²SCAN": 853.0, "RPBE": 852.96, "PBEsol": 852.96}, "shifts": [{"from": "the substrate's own line", "eV": {"r²SCAN": -0.74, "RPBE": -0.72, "PBEsol": -0.71}, "initial-state_part_in_r²SCAN_eV": -0.72, "final-state_part_in_r²SCAN_eV": -0.02}], "in_r²SCAN": {"bader_charge_without_and_with_the_hole_e": [-0.39, -0.01], "correction_for_the_hole's_images_already_included_eV": 0.0}}, {"line": "Si 2p3/2", "atom": "Si10", "which_is": "surface Si bonded to 4 Ni and Si, and to Pt of the species", "atoms_like_it_with_itself": 1, "bond_lengths_ang": {"Ni": [2.28, 2.39, 2.41, 2.46], "Si": [2.51], "species Pt": [2.37]}, "height_over_the_clean_face's_outermost_heavy_atom_ang": 0.1, "binding_energy_eV": {"r²SCAN": 98.97, "RPBE": 99.09, "PBEsol": 99.23}, "shifts": [{"from": "the substrate's own line", "eV": {"r²SCAN": -0.59, "RPBE": -0.59, "PBEsol": -0.54}, "initial-state_part_in_r²SCAN_eV": -0.58, "final-state_part_in_r²SCAN_eV": -0.01}], "in_r²SCAN": {"bader_charge_without_and_with_the_hole_e": [0.54, -0.35], "correction_for_the_hole's_images_already_included_eV": 0.0}}, {"line": "Si 2p3/2", "atom": "Si11", "which_is": "surface Si bonded to 4 Ni and Si, and to Pt of the species", "atoms_like_it_with_itself": 1, "bond_lengths_ang": {"Ni": [2.34, 2.35, 2.36, 2.38], "Si": [2.47], "species Pt": [2.3]}, "height_over_the_clean_face's_outermost_heavy_atom_ang": -0.1, "binding_energy_eV": {"r²SCAN": 99.6, "RPBE": 99.66, "PBEsol": 99.78}, "shifts": [{"from": "the substrate's own line", "eV": {"r²SCAN": 0.03, "RPBE": -0.01, "PBEsol": 0.02}, "initial-state_part_in_r²SCAN_eV": 0.11, "final-state_part_in_r²SCAN_eV": -0.08}], "in_r²SCAN": {"bader_charge_without_and_with_the_hole_e": [0.71, -0.19], "correction_for_the_hole's_images_already_included_eV": 0.0}}, {"line": "Ni 2p3/2", "atom": "Ni12", "which_is": "surface Ni bonded to 5 Si, and to 2 C of the species", "atoms_like_it_with_itself": 1, "bond_lengths_ang": {"Si": [2.3, 2.38, 2.54, 2.55, 2.61], "species C": [2.23, 2.24]}, "height_over_the_clean_face's_outermost_heavy_atom_ang": 0.1, "binding_energy_eV": {"r²SCAN": 852.82, "RPBE": 852.81, "PBEsol": 852.83}, "shifts": [{"from": "the substrate's own line", "eV": {"r²SCAN": -0.92, "RPBE": -0.87, "PBEsol": -0.84}, "initial-state_part_in_r²SCAN_eV": -0.62, "final-state_part_in_r²SCAN_eV": -0.3}], "in_r²SCAN": {"bader_charge_without_and_with_the_hole_e": [-0.06, 0.21], "correction_for_the_hole's_images_already_included_eV": 0.0}}, {"line": "Ni 2p3/2", "atom": "Ni13", "which_is": "surface Ni bonded to 4 Si, and to C and Pt of the species", "atoms_like_it_with_itself": 1, "bond_lengths_ang": {"Si": [2.25, 2.29, 2.34, 2.35], "species C": [2.27], "species Pt": [2.58]}, "height_over_the_clean_face's_outermost_heavy_atom_ang": 0.3, "binding_energy_eV": {"r²SCAN": 852.87, "RPBE": 852.84, "PBEsol": 852.85}, "shifts": [{"from": "the substrate's own line", "eV": {"r²SCAN": -0.87, "RPBE": -0.84, "PBEsol": -0.81}, "initial-state_part_in_r²SCAN_eV": -0.85, "final-state_part_in_r²SCAN_eV": -0.02}], "in_r²SCAN": {"bader_charge_without_and_with_the_hole_e": [-0.33, 0.03], "correction_for_the_hole's_images_already_included_eV": 0.0}}], "agreement_of_the_functionals": {"shifts_whose_sign_they_agree_on": 12, "shifts_whose_sign_they_disagree_on": 0, "other_shifts_within_0.1_eV_of_zero_in_one_or_more": 1, "their_mean_span": "0.10 eV, or 10% of the shifts' mean size"}, "clean_face's_top_atoms'_binding_energies_in_r²SCAN_eV": ["Si bonded to 4 Ni and Si, 0.0 Å deep: 98.99", "Ni bonded to 4 Si, 0.0 Å deep: 852.90", "Si bonded to 5 Ni, 0.0 Å deep: 99.49", "Ni bonded to 5 Si, 0.1 Å deep: 852.82", "Ni bonded to 6 Si, 1.4 Å deep: 853.49", "Si bonded to 6 Ni and Si, 1.7 Å deep: 99.35", "Ni bonded to 6 Si, 2.0 Å deep: 853.55"], "structure": {"about": "In Å, with z along the outward normal. The atoms with lines are numbered, and the rest of the species and the slab's nearest atoms follow.", "cell_ang": [[10.179, 0.0, 0.0], [0.0, 11.095, 0.0], [0.0, 0.0, 21.0]], "atoms": ["Pt1 0.00 0.00 0.00", "C2 4.43 -1.97 0.62", "C3 -3.22 0.26 0.69", "C4 4.57 -4.29 1.02", "C5 3.16 -3.91 1.11", "C6 0.21 1.81 1.21", "C7 -0.02 -1.00 1.85", "C8 2.13 -4.78 1.77", "Ni9 2.61 -3.49 -1.11", "Si10 -0.71 -1.95 -1.14", "Si11 1.72 0.75 -1.33", "Ni12 5.18 -4.31 -1.12", "Ni13 0.08 2.39 -0.98", "C 3.06 -2.55 0.85", "C 5.34 -3.15 0.78", "H 4.96 -5.24 1.37", "H 2.31 -4.76 2.85", "H 2.20 -5.82 1.44", "H 1.12 -4.42 1.57", "H 2.18 -1.94 0.99", "H 4.68 -1.06 1.16", "H 6.41 -3.06 0.93", "H -4.13 0.62 1.17", "H -2.38 0.77 1.16", "H -3.12 -0.81 0.88", "H -0.64 1.82 1.90", "H 0.27 2.86 0.82", "H 1.13 1.67 1.77", "H 0.06 -2.09 1.78", "H 0.80 -0.61 2.46", "H -0.97 -0.76 2.33", "Si -3.31 0.69 -1.15", "Si 4.27 -1.87 -1.28", "Si 3.60 -4.36 -2.90", "Si 0.97 3.12 -2.92", "Ni -2.44 -3.42 -1.31", "Si -0.71 4.51 -1.36", "Si 7.03 -5.67 -1.37", "Si 1.15 -2.62 -2.69", "Si -1.31 1.31 -2.53", "Ni 2.67 2.89 -1.46", "Si 1.85 -5.69 -1.42", "Ni 2.72 -0.91 -2.69", "Ni 0.19 -0.42 -2.74", "Ni 0.08 -4.21 -1.38", "Ni -2.35 -0.94 -2.66", "Si 3.68 1.27 -2.74", "Si 6.17 -2.56 -2.66", "Si 4.43 -6.74 -1.32", "Ni 5.29 -5.81 -3.20", "Ni -2.46 2.97 -1.42", "Ni 5.16 2.17 -1.34", "Si -1.48 -4.39 -3.00", "Si 1.78 0.20 -4.48", "Si -0.75 -1.47 -4.49"]}, "run_times": ["the ground state of a slab in VASP, in PBEsol and then RPBE and then r²SCAN (106 atoms): 1,687 s on 16 vCPUs (Intel Xeon).", "a core hole of a slab in VASP, in PBEsol and then RPBE and then r²SCAN, 13 runs (106 atoms): 1,152 to 3,175 s each on 16 vCPUs (AMD EPYC, Intel Xeon)."]}